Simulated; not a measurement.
{"formula": "CaCuSn3", "space_group": "Cmmm", "property": "surface energy and work function", "of": {"face": "(0 0 1)", "terminations": ["CaSn, with CuSn2 at 2.28 Å beneath it as cut", "CuSn2, with CaSn at 2.28 Å beneath it as cut"]}, "method": {"name": "r²SCAN on a slab", "program": "dft", "known_error": "In our r²SCAN tests, work functions were 0.2 eV too low on average and up to 0.7 (37 faces of 16 crystals), and five elements' mean surface energies within 21% of measurement; compounds' are untested."}, "notes": ["The surface stress is rough: in our test on one face of a metal, it went from 0.8 to 1.9 N/m with the mesh and the thickness.", "The cut breaks 14.6 Ca–Sn (3.41 to 3.58 Å), 7.3 Ca–Cu (3.50 Å), 7.3 Sn–Sn (3.22 Å) and 3.7 Cu–Sn (2.61 Å) bonds per nm², for the two new faces together.", "The slab's two sides differ, so its energy and stress are their means, and any pair of numbers is in the order of the terminations.", "The slab is bare and stoichiometric. A learned potential (PET-OMat) chose its cut and starting positions, from which r²SCAN relaxed it, with its middle held. A reconstruction may have been missed, and no other thickness was tried.", "The values leave out spin–orbit coupling.", "The remaining notes are on the crystal's structure and ground state.", "r²SCAN puts grey tin, the reference for Sn, about 0.1 eV per atom too far below white tin, the metal (against the real difference in Mehl et al., arXiv:2010.07168). So a metal's formation energy can be about 0.1 eV too high for each Sn atom, as our fit to measured intermetallics also finds, with a wide scatter. That changes its energy above the hull only where elemental Sn is a competing phase."], "structure": {"cell": {"a": 4.545, "b": 24.104, "c": 4.56}, "sites": [["Ca", "4i", 0, 0.1696, 0], ["Cu", "4j", 0, 0.3879, 0.5], ["Sn", "4i", 0, 0.4408, 0], ["Sn", "4j", 0, 0.0595, 0.5], ["Sn", "4j", 0, 0.2841, 0.5]], "relaxed_in": "r²SCAN", "starting_structure": "a calculated one from the Alexandria database", "slab": {"atoms": 30, "thickness_A": 13.7, "surface_cell": {"a": 4.55, "b": 12.26, "gamma": 79.3}}}, "values": {"mean_surface_energy_J_per_m2": 0.69, "work_function_eV": [3.09, 4.66], "mean_tensile_surface_stress_averaged_over_directions_N_per_m": 0.9, "outer_atoms_move_out_from_slab_middle_A": [{"Ca": -0.24, "Sn": 0.14}, {"Cu": -0.14, "Sn": 0.1}]}, "ground_state": {"method": "r²SCAN", "program": "dft", "energy_above_hull_meV_per_atom": 29, "magnetic_order": "none"}, "notes_on_the_results": {"notes": ["Another cut of this face gives 0.76 J/m²."]}, "run_times": {"this_property": ["The learned potential PET-OMat, first guess at the structure, which DFT may not use (10 atoms): 7 s on 4 vCPUs (AMD EPYC).", "The learned potential PET-OMat, screening and relaxations of candidate slabs, 3 runs (at most 112 atoms): from 30 s (1 face) to 5.5 min (14 faces) on 16 vCPUs, summing to 7.5 min.", "r²SCAN relaxation in a fixed cell (40 atoms, 18 k-points, cell with vacuum, 6 steps): 1.9 min on 16 vCPUs (AMD EPYC).", "r²SCAN single point (40 atoms, 45 k-points, cell with vacuum): 5 s on one H100 GPU.", "r²SCAN single point, 2 runs (10 atoms): 76 s (864 k-points) and 2.8 min (990 k-points) on 4 vCPUs (Intel Xeon 6975P-C).", "r²SCAN relaxation in a fixed cell, 3 runs (cell with vacuum): from 38 s (10 atoms, 64 k-points, 4 steps) to 98 s (30 atoms, 24 k-points, 6 steps) on 16 vCPUs (Intel Xeon), summing to 3.6 min.", "r²SCAN single point (10 atoms, 144 k-points, cell with vacuum): 99 s on 4 vCPUs (Intel Xeon).", "r²SCAN single point, 3 runs: from 13 s (10 atoms, 900 k-points) to 3.8 min (30 atoms, 60 k-points, cell with vacuum) on 16 vCPUs, summing to 6.7 min.", "Together these used 5.7 vCPU-hours and 5 s of an H100.", "These runs were for 4 cuts of its faces together."]}}